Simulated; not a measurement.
{"material": "Sr(111) on GeO₂(0001) (quartz structure)", "family": "metal films on ceramics with which they would react", "design": {"metal": "Sr(111)", "substrate": "GeO2(0001)"}, "interface": "Sr(111) on GeO₂(0001) (quartz structure)", "metal_structure": "fcc", "model": "A clean film on a clean face, at 0 K. It is strained to a common cell with at least six of its atoms to a layer, and never to a smaller one or a multiple of that, even where the two lattices match, so it usually meets the face at many different sites. The work of adhesion is the work to part them, or twice the metal's surface energy if that is less. The contact angle follows from it by the Young–Dupré equation.", "method": "r²SCAN+rVV10 with PAW at 450 eV, in the DFT code. The learned potential PET-MAD searched for the face's reconstruction and the film's placing, and DFT relaxed the lowest that it found, with the ceramic's lower half held and the film's outer layers rigid. There is no dipole correction. Each material's crystal and surface energy, and an insulator's band edges, were calculated once beforehand, and aren't among this design's timed runs.", "check_against_measurements": {"summary": "This method failed its check. On 45 pairs that would react, changes in the work of adhesion were 1.3 J/m² from those of liquid drops, mostly read at second hand, where 0.45 was allowed and predicting none gives 0.94. Under half of the large changes had the right sign. The drops' works were divided by 0.78, for temperature. A real drop lies on the products of its reaction, while this film lies on the unreacted crystal. The angle was not scored, and the height and any barrier are unchecked.", "properties": {}}, "warnings": ["A barrier below about 1 eV may be no barrier at all, since r²SCAN's Fermi level stops near its own conduction edge, which lies up to 0.8 eV below HSE06's."], "caution": "Some of these results are doubtful; see the notes after them.", "work_of_adhesion_J_per_m2": 0.86, "work_to_part_J_per_m2": 3.18, "work_to_part_before_sides_relax_J_per_m2": 7.32, "work_to_part_by_PET_MAD_J_per_m2": 0.88, "given_back_as_sides_relax_J_per_m2": {"film": 0.39, "ceramic": 3.75}, "contact_angle_degrees": 0, "metal_surface_energy_J_per_m2": 0.43, "ceramic_surface_energy_mean_of_both_faces_J_per_m2": 1.03, "first_layer_above_highest_ceramic_atom_angstrom": -1.8, "first_layer_to_nearest_ceramic_atom": {"Sr–O": {"least_angstrom": 2.35, "mean_angstrom": 2.42, "film_atoms": 9, "film_atoms_near_the_least": 9, "near_means_within_angstrom": 0.35}, "Sr–Ge": {"least_angstrom": 3.14, "mean_angstrom": 3.28, "film_atoms": 9, "film_atoms_near_the_least": 8, "near_means_within_angstrom": 0.35}}, "in_the_top_angstrom_of_a_cell_of_the_bare_face": "3 O and 2 Ge", "area_angstrom2": 147.0, "film_principal_strains": [0.0124, 0.0124], "angle_as_laid_between_film_shortest_in_plane_bond_and_face_shortest_repeat_degrees": 19.1, "k_mesh": [2, 2, 1], "electron_barrier_with_HSE06_edges_eV": 0.16, "ceramic_HSE06_gap_on_its_mesh_eV": 5.49, "barrier_range_over_the_middle_atoms_eV": 1.24, "barrier_definition": "The bulk's HSE06 conduction edge, lined up on the electrostatic potential at the slab's middle atoms, less the slab's r²SCAN+rVV10 Fermi level. The range is the span of those atoms' line-ups. That span is between single sites of a thin, relaxed slab, and isn't the mean's error. In 173 test designs the innermost atoms alone moved the mean by at most about 0.25 eV.", "bulk_HSE06_and_r2SCAN_edges_seconds_on_16_CPUs": 22, "structure_relaxed_by_PET_MAD": {"cell_angstrom": [[2.462, -12.792, 0.0], [12.309, -4.264, 0.0], [0.0, 0.0, 38.473]], "elements": ["O", "O", "O", "O", "O", "O", "O", "Ge", "Ge", "Ge", "Ge", "Ge", "Ge", "Ge", "O", "O", "O", "O", "O", "O", "O", "O", "O", "O", "O", "O", "O", "O", "Ge", "Ge", "Ge", "Ge", "Ge", "Ge", "Ge", "O", "O", "O", "O", "O", "O", "O", "O", "O", "O", "O", "O", "O", "O", "Ge", "Ge", "Ge", "Ge", "Ge", "Ge", "Ge", "O", "O", "O", "O", "O", "O", "O", "O", "O", "O", "O", "O", "O", "O", "Ge", "Ge", "Ge", "Ge", "Ge", "Ge", "Ge", "O", "O", "O", "O", "O", "O", "O", "O", "O", "O", "O", "O", "O", "O", "Ge", "Ge", "Ge", "Ge", "Ge", "Ge", "Ge", "O", "O", "O", "O", "O", "O", "O", "O", "O", "O", "O", "O", "O", "O", "Ge", "Ge", "Ge", "Ge", "Ge", "Ge", "Ge", "O", "O", "O", "O", "O", "O", "O", "O", "O", "O", "O", "O", "O", "O", "Ge", "Ge", "Ge", "Ge", "Ge", "Ge", "Ge", "O", "O", "O", "O", "O", "O", "O", "O", "O", "O", "O", "O", "O", "O", "Ge", "Ge", "Ge", "Ge", "Ge", "Ge", "Ge", "O", "O", "O", "O", "O", "O", "O", "O", "O", "O", "O", "O", "O", "O", "Ge", "Ge", "Ge", "Ge", "Ge", "Ge", "Ge", "O", "O", "O", "O", "O", "O", "O", "Sr", "Sr", "Sr", "Sr", "Sr", "Sr", "Sr", "Sr", "Sr", "Sr", "Sr", "Sr", "Sr", "Sr", "Sr", "Sr", "Sr", "Sr", "Sr", "Sr", "Sr", "Sr", "Sr", "Sr", "Sr", "Sr", "Sr", "Sr", "Sr", "Sr", "Sr", "Sr", "Sr", "Sr", "Sr", "Sr"], "positions_angstrom": [[10.344, -14.812, 5.597], [2.959, -2.02, 5.597], [7.882, -10.548, 5.597], [2.959, -10.548, 5.597], [5.421, -6.284, 5.597], [12.806, -10.548, 5.597], [10.344, -6.284, 5.597], [11.124, -13.364, 6.151], [6.2, -13.364, 6.151], [8.662, -9.1, 6.151], [3.739, -9.1, 6.151], [6.2, -4.836, 6.151], [1.277, -4.836, 6.151], [11.124, -4.836, 6.151], [7.855, -13.357, 5.665], [0.469, -0.565, 5.665], [5.393, -9.093, 5.665], [12.779, -13.357, 5.665], [2.931, -4.829, 5.665], [10.317, -9.093, 5.665], [7.855, -4.829, 5.665], [10.274, -12.003, 5.5], [5.35, -12.003, 5.5], [7.812, -7.739, 5.5], [2.889, -7.739, 5.5], [5.35, -3.475, 5.5], [12.736, -7.739, 5.5], [12.736, -16.267, 5.5], [8.692, -11.94, 6.218], [3.769, -11.94, 6.218], [6.23, -7.676, 6.218], [13.616, -11.94, 6.218], [3.769, -3.412, 6.218], [11.154, -7.676, 6.218], [8.692, -3.412, 6.218], [8.645, -9.071, 7.902], [3.721, -9.071, 7.902], [6.183, -4.806, 7.902], [1.259, -4.806, 7.902], [6.183, -13.335, 7.902], [11.107, -4.806, 7.902], [11.107, -13.335, 7.902], [8.752, -11.855, 7.98], [3.828, -11.855, 7.98], [6.29, -7.591, 7.98], [13.676, -11.855, 7.98], [3.828, -3.327, 7.98], [11.214, -7.591, 7.98], [8.752, -3.327, 7.98], [9.743, -12.954, 8.916], [4.819, -12.954, 8.916], [7.281, -8.69, 8.916], [2.357, -8.69, 8.916], [4.819, -4.426, 8.916], [12.205, -8.69, 8.916], [9.743, -4.426, 8.916], [6.236, -10.022, 9.336], [13.621, -14.286, 9.336], [3.774, -5.758, 9.336], [11.159, -10.022, 9.336], [1.312, -1.494, 9.336], [8.697, -5.758, 9.336], [8.697, -14.286, 9.336], [10.436, -12.447, 10.434], [5.512, -12.447, 10.434], [7.974, -8.183, 10.434], [3.05, -8.183, 10.434], [5.512, -3.919, 10.434], [12.898, -8.183, 10.434], [10.436, -3.919, 10.434], [11.203, -10.935, 10.822], [6.279, -10.935, 10.822], [8.741, -6.671, 10.822], [3.818, -6.671, 10.822], [6.279, -2.407, 10.822], [1.356, -2.407, 10.822], [13.665, -15.199, 10.822], [7.94, -11.151, 11.302], [3.016, -11.151, 11.302], [5.478, -6.887, 11.302], [12.864, -11.151, 11.302], [3.016, -2.623, 11.302], [10.402, -6.887, 11.302], [10.402, -15.415, 11.302], [10.402, -10.2, 12.193], [5.478, -10.2, 12.193], [7.94, -5.936, 12.193], [3.016, -5.936, 12.193], [7.94, -14.464, 12.193], [0.554, -1.672, 12.193], [12.864, -14.464, 12.193], [8.747, -10.434, 12.684], [3.823, -10.434, 12.684], [6.285, -6.17, 12.684], [1.361, -6.17, 12.684], [3.823, -1.906, 12.684], [11.209, -6.17, 12.684], [11.209, -14.698, 12.684], [8.193, -8.882, 13.282], [3.316, -8.87, 13.316], [5.745, -4.614, 13.292], [13.165, -8.861, 13.293], [5.741, -13.144, 13.293], [10.663, -4.607, 13.257], [10.691, -13.123, 13.252], [8.558, -11.481, 14.12], [3.615, -11.472, 14.114], [6.062, -7.215, 14.108], [13.473, -11.471, 14.117], [3.637, -2.927, 14.131], [11.004, -7.197, 14.118], [8.556, -2.929, 14.124], [9.595, -12.806, 14.544], [4.625, -12.804, 14.565], [7.06, -8.561, 14.542], [2.193, -8.521, 14.581], [4.642, -4.267, 14.574], [12.04, -8.515, 14.557], [9.544, -4.29, 14.527], [6.116, -9.967, 15.014], [13.561, -14.211, 15.006], [3.674, -5.658, 15.058], [11.105, -9.946, 14.966], [1.174, -1.392, 15.034], [8.544, -5.67, 14.964], [8.735, -14.271, 15.002], [10.378, -12.414, 16.095], [5.369, -12.407, 16.137], [7.806, -8.153, 16.107], [2.875, -8.086, 16.176], [5.416, -3.879, 16.134], [12.73, -8.1, 16.151], [10.314, -3.919, 16.088], [11.042, -10.851, 16.42], [6.02, -10.841, 16.49], [8.47, -6.586, 16.411], [3.569, -6.534, 16.532], [6.112, -2.333, 16.482], [1.044, -2.256, 16.511], [13.411, -15.139, 16.44], [7.457, -11.102, 17.518], [2.506, -11.155, 17.502], [5.016, -6.898, 17.519], [12.5, -11.099, 17.424], [2.483, -2.545, 17.524], [9.981, -6.89, 17.313], [7.412, -2.688, 17.664], [10.038, -9.901, 17.528], [5.008, -9.885, 17.599], [7.52, -5.645, 17.584], [2.675, -5.498, 17.688], [7.556, -14.037, 17.457], [12.393, -5.545, 17.656], [12.346, -14.205, 17.509], [7.383, -11.36, 19.23], [2.362, -11.339, 19.222], [4.988, -7.114, 19.24], [12.372, -11.289, 19.142], [2.431, -2.794, 19.241], [9.929, -7.153, 19.015], [7.33, -2.829, 19.396], [6.486, -10.096, 20.104], [13.85, -14.248, 20.041], [4.14, -5.875, 20.228], [11.447, -10.075, 20.063], [1.587, -1.554, 20.227], [9.122, -5.866, 19.962], [8.85, -14.324, 20.142], [6.6, -12.816, 19.851], [11.564, -4.248, 20.041], [4.17, -8.54, 19.92], [11.492, -12.696, 19.721], [1.799, -4.247, 20.068], [9.068, -8.526, 19.705], [6.726, -4.359, 20.036], [7.376, -14.223, 19.148], [12.338, -5.681, 19.381], [4.909, -10.004, 19.31], [12.277, -14.164, 19.221], [2.593, -5.664, 19.405], [9.88, -9.995, 19.234], [7.506, -5.755, 19.298], [3.975, -11.345, 19.951], [11.402, -15.441, 20.087], [1.642, -7.067, 19.914], [8.978, -11.32, 19.947], [11.442, -7.104, 19.919], [6.574, -7.082, 19.998], [4.092, -2.84, 19.777], [8.182, -17.97, 22.322], [4.228, -16.548, 22.617], [12.545, -19.316, 22.377], [7.824, -13.719, 22.518], [3.783, -12.45, 22.326], [11.813, -15.223, 22.653], [9.402, -22.125, 22.456], [5.133, -21.033, 22.063], [13.454, -23.719, 22.569], [10.138, -19.881, 25.959], [6.006, -18.521, 25.957], [14.213, -21.328, 26.009], [9.324, -15.676, 26.0], [5.266, -14.227, 26.004], [13.492, -17.102, 25.977], [10.98, -24.168, 25.994], [6.878, -22.763, 25.919], [15.093, -25.615, 25.995], [11.858, -21.81, 29.471], [7.755, -20.388, 29.471], [3.652, -18.967, 29.471], [11.037, -17.546, 29.471], [6.934, -16.124, 29.471], [2.831, -14.703, 29.471], [10.216, -13.282, 29.471], [6.113, -11.86, 29.471], [2.01, -10.439, 29.471], [8.575, -18.019, 32.973], [4.472, -16.598, 32.973], [12.678, -19.441, 32.973], [7.755, -13.755, 32.973], [3.652, -12.334, 32.973], [11.858, -15.177, 32.973], [9.396, -22.283, 32.973], [5.293, -20.862, 32.973], [13.499, -23.705, 32.973]]}, "structure_relaxed_by_DFT": {"cell_angstrom": [[2.462, -12.792, 0.0], [12.309, -4.264, 0.0], [0.0, 0.0, 38.473]], "elements": ["O", "O", "O", "O", "O", "O", "O", "Ge", "Ge", "Ge", "Ge", "Ge", "Ge", "Ge", "O", "O", "O", "O", "O", "O", "O", "O", "O", "O", "O", "O", "O", "O", "Ge", "Ge", "Ge", "Ge", "Ge", "Ge", "Ge", "O", "O", "O", "O", "O", "O", "O", "O", "O", "O", "O", "O", "O", "O", "Ge", "Ge", "Ge", "Ge", "Ge", "Ge", "Ge", "O", "O", "O", "O", "O", "O", "O", "O", "O", "O", "O", "O", "O", "O", "Ge", "Ge", "Ge", "Ge", "Ge", "Ge", "Ge", "O", "O", "O", "O", "O", "O", "O", "O", "O", "O", "O", "O", "O", "O", "Ge", "Ge", "Ge", "Ge", "Ge", "Ge", "Ge", "O", "O", "O", "O", "O", "O", "O", "O", "O", "O", "O", "O", "O", "O", "Ge", "Ge", "Ge", "Ge", "Ge", "Ge", "Ge", "O", "O", "O", "O", "O", "O", "O", "O", "O", "O", "O", "O", "O", "O", "Ge", "Ge", "Ge", "Ge", "Ge", "Ge", "Ge", "O", "O", "O", "O", "O", "O", "O", "O", "O", "O", "O", "O", "O", "O", "Ge", "Ge", "Ge", "Ge", "Ge", "Ge", "Ge", "O", "O", "O", "O", "O", "O", "O", "O", "O", "O", "O", "O", "O", "O", "Ge", "Ge", "Ge", "Ge", "Ge", "Ge", "Ge", "O", "O", "O", "O", "O", "O", "O", "Sr", "Sr", "Sr", "Sr", "Sr", "Sr", "Sr", "Sr", "Sr", "Sr", "Sr", "Sr", "Sr", "Sr", "Sr", "Sr", "Sr", "Sr", "Sr", "Sr", "Sr", "Sr", "Sr", "Sr", "Sr", "Sr", "Sr", "Sr", "Sr", "Sr", "Sr", "Sr", "Sr", "Sr", "Sr", "Sr"], "positions_angstrom": [[10.344, -14.812, 5.597], [2.959, -2.02, 5.597], [7.882, -10.548, 5.597], [2.959, -10.548, 5.597], [5.421, -6.284, 5.597], [12.806, -10.548, 5.597], [10.344, -6.284, 5.597], [11.124, -13.364, 6.151], [6.2, -13.364, 6.151], [8.662, -9.1, 6.151], [3.739, -9.1, 6.151], [6.2, -4.836, 6.151], [1.277, -4.836, 6.151], [11.124, -4.836, 6.151], [7.855, -13.357, 5.665], [0.469, -0.565, 5.665], [5.393, -9.093, 5.665], [12.779, -13.357, 5.665], [2.931, -4.829, 5.665], [10.317, -9.093, 5.665], [7.855, -4.829, 5.665], [10.274, -12.003, 5.5], [5.35, -12.003, 5.5], [7.812, -7.739, 5.5], [2.889, -7.739, 5.5], [5.35, -3.475, 5.5], [12.736, -7.739, 5.5], [12.736, -16.267, 5.5], [8.692, -11.94, 6.218], [3.769, -11.94, 6.218], [6.23, -7.676, 6.218], [13.616, -11.94, 6.218], [3.769, -3.412, 6.218], [11.154, -7.676, 6.218], [8.692, -3.412, 6.218], [8.645, -9.071, 7.902], [3.721, -9.071, 7.902], [6.183, -4.806, 7.902], [1.259, -4.806, 7.902], [6.183, -13.335, 7.902], [11.107, -4.806, 7.902], [11.107, -13.335, 7.902], [8.752, -11.855, 7.98], [3.828, -11.855, 7.98], [6.29, -7.591, 7.98], [13.676, -11.855, 7.98], [3.828, -3.327, 7.98], [11.214, -7.591, 7.98], [8.752, -3.327, 7.98], [9.743, -12.954, 8.916], [4.819, -12.954, 8.916], [7.281, -8.69, 8.916], [2.357, -8.69, 8.916], [4.819, -4.426, 8.916], [12.205, -8.69, 8.916], [9.743, -4.426, 8.916], [6.236, -10.022, 9.336], [13.621, -14.286, 9.336], [3.774, -5.758, 9.336], [11.159, -10.022, 9.336], [1.312, -1.494, 9.336], [8.697, -5.758, 9.336], [8.697, -14.286, 9.336], [10.436, -12.447, 10.434], [5.512, -12.447, 10.434], [7.974, -8.183, 10.434], [3.05, -8.183, 10.434], [5.512, -3.919, 10.434], [12.898, -8.183, 10.434], [10.436, -3.919, 10.434], [11.203, -10.935, 10.822], [6.279, -10.935, 10.822], [8.741, -6.671, 10.822], [3.818, -6.671, 10.822], [6.279, -2.407, 10.822], [1.356, -2.407, 10.822], [13.665, -15.199, 10.822], [7.94, -11.151, 11.302], [3.016, -11.151, 11.302], [5.478, -6.887, 11.302], [12.864, -11.151, 11.302], [3.016, -2.623, 11.302], [10.402, -6.887, 11.302], [10.402, -15.415, 11.302], [10.402, -10.2, 12.193], [5.478, -10.2, 12.193], [7.94, -5.936, 12.193], [3.016, -5.936, 12.193], [7.94, -14.464, 12.193], [0.554, -1.672, 12.193], [12.864, -14.464, 12.193], [8.747, -10.434, 12.684], [3.823, -10.434, 12.684], [6.285, -6.17, 12.684], [1.361, -6.17, 12.684], [3.823, -1.906, 12.684], [11.209, -6.17, 12.684], [11.209, -14.698, 12.684], [8.259, -8.826, 13.152], [3.298, -8.849, 13.191], [5.701, -4.612, 13.206], [13.146, -8.866, 13.256], [5.676, -13.145, 13.167], [10.594, -4.647, 13.285], [10.65, -13.151, 13.276], [8.571, -11.486, 14.089], [3.657, -11.476, 14.094], [6.12, -7.217, 14.08], [13.444, -11.506, 14.051], [3.61, -2.959, 14.073], [11.018, -7.225, 14.07], [8.512, -2.986, 14.053], [9.576, -12.815, 14.617], [4.672, -12.815, 14.555], [7.209, -8.499, 14.506], [2.196, -8.535, 14.509], [4.61, -4.311, 14.539], [12.087, -8.488, 14.6], [9.505, -4.299, 14.621], [6.31, -9.967, 14.781], [13.603, -14.257, 14.83], [3.686, -5.743, 14.917], [11.115, -9.894, 14.98], [1.254, -1.376, 15.082], [8.504, -5.624, 15.174], [8.615, -14.203, 15.054], [10.38, -12.334, 16.111], [5.683, -12.46, 15.937], [8.064, -8.211, 15.996], [2.962, -8.16, 16.031], [5.399, -3.916, 16.042], [12.89, -8.073, 16.097], [10.324, -3.799, 16.089], [11.01, -10.75, 16.476], [6.306, -10.865, 16.252], [8.754, -6.701, 16.542], [3.717, -6.633, 16.422], [6.032, -2.362, 16.517], [1.289, -2.276, 16.582], [13.675, -15.108, 16.336], [7.724, -11.059, 17.254], [2.829, -11.367, 17.126], [5.2, -6.959, 17.243], [12.515, -11.012, 17.37], [2.644, -2.689, 17.566], [10.377, -6.857, 17.082], [7.577, -2.827, 17.278], [10.088, -9.735, 17.573], [5.191, -9.935, 17.218], [7.845, -6.237, 17.978], [2.749, -5.654, 17.516], [7.646, -14.268, 17.719], [12.549, -5.617, 17.746], [12.924, -13.96, 17.451], [7.515, -11.715, 18.894], [2.47, -12.427, 18.589], [5.532, -7.43, 18.943], [12.491, -11.206, 19.091], [2.434, -2.406, 19.408], [11.257, -6.863, 18.663], [7.642, -2.94, 19.003], [6.32, -10.583, 19.743], [14.008, -14.319, 20.331], [4.419, -6.126, 19.91], [11.531, -10.05, 20.035], [2.134, -1.11, 23.548], [10.078, -5.651, 19.796], [9.293, -14.471, 19.911], [7.312, -13.292, 21.253], [11.796, -5.134, 22.645], [4.154, -8.782, 19.398], [11.758, -12.718, 19.629], [2.062, -4.212, 19.91], [9.254, -8.33, 20.028], [7.31, -4.448, 19.825], [7.557, -14.052, 19.554], [13.203, -6.308, 22.489], [4.748, -10.318, 18.837], [12.772, -14.115, 19.164], [2.911, -5.567, 19.225], [9.93, -9.704, 19.296], [8.346, -5.956, 19.631], [4.119, -11.875, 19.339], [11.761, -15.518, 19.502], [1.753, -6.841, 19.891], [8.968, -11.106, 19.826], [12.25, -7.689, 23.346], [7.836, -6.576, 21.198], [4.242, -2.786, 19.948], [8.396, -18.088, 21.736], [3.31, -17.925, 21.928], [12.614, -19.829, 22.144], [6.507, -15.176, 22.486], [5.115, -12.2, 21.654], [13.087, -16.34, 21.361], [9.754, -21.766, 21.37], [5.422, -21.238, 21.518], [12.278, -25.523, 21.581], [10.381, -19.65, 25.591], [6.333, -18.314, 25.44], [14.539, -21.202, 25.548], [9.758, -15.494, 25.298], [5.564, -13.88, 25.704], [14.137, -17.053, 24.918], [11.297, -23.839, 25.329], [7.271, -22.416, 25.281], [15.378, -25.476, 25.256], [12.15, -21.568, 28.922], [8.047, -20.147, 28.922], [3.944, -18.726, 28.922], [11.33, -17.304, 28.922], [7.227, -15.883, 28.922], [3.124, -14.462, 28.922], [10.509, -13.04, 28.922], [6.406, -11.619, 28.922], [2.303, -10.198, 28.922], [8.868, -17.778, 32.424], [4.765, -16.357, 32.424], [12.971, -19.199, 32.424], [8.047, -13.514, 32.424], [3.944, -12.093, 32.424], [12.15, -14.935, 32.424], [9.689, -22.042, 32.424], [5.586, -20.621, 32.424], [13.792, -23.464, 32.424]]}, "work_of_adhesion_is_capped": "The calculated work to part is larger than the metal's own work of cohesion, so the work of adhesion is the latter. The work to part is the interface's, and a margin of under about 0.1 J/m² doesn't settle which would break first.", "notes_on_the_results": {"warnings": ["The first layer's atoms have moved sideways against one another by 1.2 Å in rms, so that layer has turned or rearranged under the rest of the film, and the results are for that structure. In PET-MAD this placing takes 0.88 J/m² to part, against a median of 2.10 for all 16.", "The ceramic's top, from which the height is taken, is at its highest O, and 3.66 Å above the bare face's. Of the atoms in its outer 1 Å, 12 of 21 O have risen by 0.10 to 3.66 Å, 4 of 14 Ge have risen by 0.24 to 3.26 Å, 4 of 21 O have sunk by 0.15 to 0.45 Å and 6 of 14 Ge have sunk by 0.17 to 0.58 Å. The rest have kept their heights within 0.1 Å.", "Relaxed from where they part, the two sides would give 3.33 J/m². The work to part is less, since a side lies lower when it's relaxed as it was first made.", "By PET-MAD's energies of known phases, these two would react, by 1.34 eV an atom. This is their contact before any new phase has grown."]}, "run_times": ["search of a film's placings with PET-MAD (225 atoms): 694 s on 16 vCPUs (AMD EPYC).", "r²SCAN+rVV10 relaxation of a slab, 11 runs (36 to 225 atoms): 63 to 5,031 s each on 16 vCPUs (AMD EPYC, Intel Xeon).", "r²SCAN+rVV10 levels of a slab (225 atoms): 200 s on 16 vCPUs (Intel Xeon)."]}